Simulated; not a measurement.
{"formula": "PbTaSe2", "space_group": "P-6m2", "property": "relaxed structure and ground state", "method": {"name": "r²SCAN+D3", "program": "dft", "in_general": "The crystal is relaxed with density functional theory in a plane-wave PAW code, using r²SCAN+D3, with spin. That is r²SCAN, a meta-GGA functional, with the D3(BJ) correction for dispersion forces. DFT starts from a learned potential's guess (PET-MAD or PET-OMat) where that lies near the starting structure, and from the starting structure too where the guess goes far. A few collinear magnetic orders are tried wherever a moment survives, and the relaxation keeps the starting symmetry unless such an order lowers it. All this is at 0 K, for perfectly ordered crystals, without zero-point energy, spin–orbit coupling or a Hubbard U. D3 adds an attraction between pairs of atoms, whose strength goes by their elements and their numbers of neighbours. It is used with Becke–Johnson damping and without its three-body term. D4 has one, but its pair terms differ too, since they depend on charges and have other fitted numbers. In the binding between layers, chains or molecules, that difference outweighed the triples in about half of 38 crystals that we compared. For some elements the pairs' strength can change abruptly with the number of neighbours, which put steps of up to 75 meV per atom in the energies of their measured crystals as we scaled the cells. Such steps turned up with Cr, Mn, Fe, Co, Ni, Ge, Mo, Tc, Ru, Pd, In, Sn, W, Re, Tl and Pb, though seldom with some of them."}, "notes": ["The dispersion term of r²SCAN+D3 can change abruptly with an atom's number of neighbours. As we scaled measured crystals' cells, this put steps of up to 6 meV per atom in the energies of some with Pb. We didn't check this crystal or its elements' references for such a step. One could make its cell and energy wrong."], "structure": {"cell": {"a": 3.444, "c": 9.354}, "sites": [["Pb", "1a", 0, 0, 0], ["Ta", "1d", "1/3", "2/3", 0.5], ["Se", "2g", 0, 0, 0.3236]], "relaxed_in": "r²SCAN+D3", "starting_structure": "a measured one from the Crystallography Open Database", "before_relaxation": {"space_group": "P-6m2", "cell": {"a": 3.44, "c": 9.35}, "sites": [["Pb", "1a", 0, 0, 0], ["Ta", "1d", "1/3", "2/3", 0.5], ["Se", "2g", 0, 0, 0.31]]}}, "values": {"volume_Å3_per_atom": 24.03, "density_g_per_cm3": 9.43, "formation_energy_eV_per_atom": -0.771, "band_gap_eV": 0.0, "magnetic_order": "none"}, "measured": ["Measured at an unlisted temperature: a = 3.440 Å and c = 9.350 Å (Physica B and C (Netherland) 99, 121, 1980; COD 1537921). The relaxed volume is 0.3% larger. In the measured cell, the relaxed fractional coordinates put every atom within 0.13 Å of its measured place. One Pb atom's 2 nearest Se in the measured crystal lie at a mean of 2.90 Å, and in the relaxed one the same atoms lie at a mean of 3.03 Å. One Ta atom's 6 nearest Se in the measured crystal lie at a mean of 2.66 Å, and in the relaxed one the same atoms lie at a mean of 2.58 Å. Either the calculation or the measurement may be at fault, since published coordinates are often much less sure than the cell."], "notes_on_the_results": {"notes": ["Relaxed PbTaSe₂: space group P-6m2, 4 atoms in the primitive cell, 24.03 Å³ per atom, 9.43 g/cm³", "Neighbours: Pb has 2 Se at 3.03 Å (180° apart) and 6 Pb at 3.44 Å. Ta has 6 Se at 2.58 Å and 6 Ta at 3.44 Å [TaSe₆ trigonal prism]. Se has 3 Ta at 2.58 Å and 1 Pb at 3.03 Å.", "DFT ends in this structure both from the starting structure and from a learned potential's guess.", "Formation energy: −0.771 eV per atom, from fcc Pb (space group Fm-3m), bcc Ta (space group Im-3m) and trigonal Se (space group P3_121).", "Magnetism: no moments. No lower state came from starting with parallel spins.", "Band gap (r²SCAN+D3): none, so it is a metal. The density of states at the Fermi level, averaged over about 0.1 eV, is 0.43 per eV per atom."]}, "run_times": {"this_calculation": ["r²SCAN+D3 single point, 5 runs (4 atoms): from 6 s (147 k-points, spin-polarised) to 9 s (400 k-points, spin-polarised, light settings) on 4 vCPUs (AMD EPYC), summing to 36 s.", "r²SCAN+D3 relaxation, 2 runs (4 atoms): 7 s (192 k-points, 5 steps) and 11 s (484 k-points, 6 steps) on 4 vCPUs (AMD EPYC).", "r²SCAN+D3 relaxation (4 atoms, 2,527 k-points, 4 steps): 18 s on 16 vCPUs (AMD EPYC).", "r²SCAN+D3 single point with band energies (4 atoms, 720 k-points, bands at 184 k-points): 15 s on 4 vCPUs (AMD EPYC).", "s-dftd3, D3 dispersion energies at several volumes (4 atoms): 1 s on 4 vCPUs (Intel Xeon).", "Together these used 9.5 vCPU-minutes."]}}